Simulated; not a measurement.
{"formula": "C3H16F7N", "space_group": "P6_3", "property": "spin–orbit splittings at the band edges", "method": {"name": "r²SCAN with spin–orbit coupling", "program": "dft", "known_error": "In our tests on 11 semiconductors with no atom heavier than tellurium, r²SCAN's split-off energies were typically 5% under the measured ones (in Carrier and Wei, arXiv:cond-mat/0403409), while its gaps are usually too narrow, and its spin splittings have had only one test against measurement (Sakano et al., arXiv:1205.3005)."}, "notes": ["The bands, and so the gap, were made self-consistent with spin–orbit coupling, with no atom moved.", "Coordinates of k are in the reciprocal axes of the conventional cell.", "The remaining notes are on the crystal's structure and ground state.", "In a crystal of molecules, the gap in r²SCAN+rVV10 was typically 35 to 45% narrower than by G₀W₀ in our tests."], "caution": "The crystal's structure or ground state is in some doubt; see the notes after the results.", "values": {"r²SCAN_gap_without_the_coupling_eV": 8.24, "r²SCAN_gap_with_the_coupling_eV": 8.24, "valence_top_at": "near k = (0.33, 0, 0)", "conduction_bottom_at": "Γ", "valence_spin_splitting_meV": 2, "conduction_spin_splitting_meV": 0, "conduction_spin_splitting_coefficient_α_eV_Å": "under 0.05"}, "structure": {"cell": {"a": 9.689, "c": 5.627}, "sites": [["C", "6c", 0.1717, 0.5432, 0], ["H", "2b", "1/3", "2/3", 0.7379], ["H", "6c", 0.0101, 0.1378, 0.4197], ["H", "6c", 0.0853, 0.5696, 0.9214], ["H", "6c", 0.1508, 0.4272, 0.9426], ["H", "6c", 0.1684, 0.5486, 0.1927], ["H", "6c", 0.1903, 0.815, 0.5045], ["N", "2b", "1/3", "2/3", 0.92], ["F", "2a", 0, 0, 0.3419], ["F", "6c", 0.0164, 0.2386, 0.476], ["F", "6c", 0.1753, 0.7102, 0.5251]], "relaxed_in": "r²SCAN+rVV10", "starting_structure": "a calculated one from the Materials Project"}, "ground_state": {"method": "r²SCAN+rVV10", "program": "dft", "energy_above_hull_meV_per_atom": 53, "magnetic_order": "none"}, "notes_on_the_results": {"notes": ["Without the coupling, neither edge is a threefold level that lies clear of the other bands, so no split-off energy is given.", "Spins at the valence edge: the band's two branches lie 2.0 meV apart. The edge lies 0.125 Å⁻¹ from M, where time reversal makes them meet, and 4.1 meV higher than the band there. That is more than the splitting, so the edge has been moved by something else, and no linear coefficient describes it.", "Spins at the conduction edge: the band's two branches lie within 1 meV of each other. Near Γ they have no splitting that is linear in k, or one with a coefficient under 0.05 eV Å.", "The remaining notes are on the crystal's structure and ground state.", "The crystal's relaxation moved far from the starting structure."]}, "run_times": {"this_property": ["r²SCAN single point (54 atoms, 36 k-points): 15 s on 4 vCPUs (AMD EPYC).", "r²SCAN single point (54 atoms, 112 k-points): 8 s on 16 vCPUs (AMD EPYC).", "r²SCAN single point with band energies, 2 runs (54 atoms, 36 k-points): 12 s (bands at 17 k-points) and 20 s (bands at 54 k-points) on 16 vCPUs (AMD EPYC).", "r²SCAN+SOC single point with band energies (54 atoms, 36 k-points, with a search for the band edges over many further k-points): 80 s on 16 vCPUs (AMD EPYC).", "Together these used 33 vCPU-minutes."]}}